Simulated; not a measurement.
{"formula": "Cu3(CO3)2(OH)2", "space_group": "P2_1/c", "property": "refractive index and optical absorption", "method": {"name": "r²SCAN by independent particles, moved to HSE06's gap, without excitons, local fields, phonons or spin–orbit coupling", "program": "dft", "known_error": "We have no test on magnets, and in our tests on 54 other crystals with direct gaps over 1.2 eV, it missed the refractive index measured below the gap by 3% on average."}, "notes": ["The onsets share the error of HSE06's gap. In our tests on nine magnetic oxides of copper, HSE06's gap was always wider than the measured one, by 1.4 eV on average.", "The remaining notes are on the crystal's structure and ground state.", "r²SCAN can choose the wrong magnetic order, or give one to a crystal that really has none."], "caution": "Some of these results are doubtful; see the notes after them.", "values": {"refractive_index_at_long_wavelengths": 1.78, "electronic_permittivity": 3.15, "refractive_index_at_589_nm": 1.82, "refractive_index_at_589_nm_by_polarisation": {"along b": 1.78, "along a": 1.8, "perpendicular to the ab plane": 1.87}, "birefringence_at_long_wavelengths": 0.083, "birefringence_at_589_nm": 0.086, "abbe_number": 24, "onset_of_direct_absorption_at_1_per_μm_eV": 3.99, "onset_above_band_gap_eV": 0.14, "onset_of_direct_absorption_at_10_per_μm_eV": 4.09, "direct_absorption_at_589_nm_per_μm": 0, "efficiency_of_an_ideal_solar_cell_0.5_μm_thick_by_direct_absorption_percent": 0.0}, "measured": ["Measured: refractive index 1.73 (azurite, at 589 nm).", "Measured: refractive index 1.758 (azurite, at 589 nm).", "Measured: size of the birefringence 0.11 (azurite, natural mineral).", "Measured: size of the birefringence 0.11 (azurite, at 589 nm).", "Measured: size of the birefringence 0.107 (azurite, at 589 nm)."], "structure": {"cell": {"a": 4.998, "b": 5.87, "c": 10.381, "beta": 92.6}, "sites": [["Cu", "2a", 0, 0, 0], ["Cu", "4e", 0.2528, -0.0003, 0.5838], ["H", "4e", 0.1786, 0.7003, 0.8718], ["C", "4e", 0.3315, 0.1946, 0.8185], ["O", "4e", 0.07, 0.6878, 0.9471], ["O", "4e", 0.1071, 0.0917, 0.8317], ["O", "4e", 0.433, 0.1996, 0.7077], ["O", "4e", 0.4505, 0.2103, 0.4168]], "relaxed_in": "r²SCAN", "starting_structure": "a measured one from the Crystallography Open Database"}, "ground_state": {"method": "r²SCAN", "program": "dft", "energy_above_hull_meV_per_atom": 0, "magnetic_order": "ferrimagnetic", "kind_of_order_is_decided_in_this_method": false}, "notes_on_the_results": {"notes": ["Every transition is moved up by 2.41 eV, which makes the least direct gap 3.98 eV, as in HSE06. The band gap in HSE06 is 3.85 eV, and without a phonon or the flip of a spin nothing is absorbed between the two.", "The transition across r²SCAN's least direct gap, at Γ, is forbidden or nearly so: its Kane energy 2|p|²/m is under 0.01 eV. No transition at that point up to 3.0 eV higher has a mean Kane energy of 1 eV.", "The polarisations' onsets lie close together: their spread, from where one reaches 1 per μm to where all do, is 0.03 eV.", "Up to 11 eV, the mean ε₂, smoothed by 0.1 eV, has peaks of 1.7 at 4.5 eV, 2.4 at 5.8 eV, 1.2 at 7.5 eV and 2.9 at 10.0 eV.", "The shift exceeds the gap that it corrects, so the strength of the absorption near the edge is uncertain. Where that absorption is strong, the index is uncertain too, even at long wavelengths. In a magnet one shift for all transitions is crude, and those within an ion's own shell, which colour many such crystals, are missing. Its magnetic order, with its orbitals, has less symmetry than the given structure, and so adds to any difference between polarisations. Domains, or warmth, would average that part out.", "The remaining notes are on the crystal's structure and ground state.", "The magnetic order is undecided, since the lowest states are too close to rank with confidence.", "The gap depends on the order: in r²SCAN and on the same k-points, another state, with opposed spins and no net moment, has a gap that is 0.10 eV wider.", "In its magnetic order, a distortion shifts atoms by up to 0.01 Å, which is averaged out in the structure that is given.", "Without a U, the gap in r²SCAN of a compound with moments on an open d shell can be several times too narrow."]}, "run_times": {"this_property": ["HSE06 single point with band energies (30 atoms, 30 k-points, bands at 10 k-points, spin-polarised): 2.8 min on 16 vCPUs (AMD EPYC).", "r²SCAN single point with independent-particle optics, 2 runs (30 atoms, 128 k-points, spin-polarised): 1.9 min (1 k-point for the optics, 40 empty bands) and 24 min (74 empty bands, k·p interpolation between the k-points) on 16 vCPUs (AMD EPYC).", "Together these used 7.7 vCPU-hours."]}}